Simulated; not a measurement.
{"formula": "GdScCl6", "space_group": "C2", "property": "one free layer's structure and bands, and the energy to peel it off the crystal", "method": {"name": "r²SCAN+rVV10, with HSE06 for the gap that is marked so", "program": "dft", "known_error": "Layers with moments or a Hubbard U are all but untested against measurement, and in our tests of r²SCAN+rVV10 on others its exfoliation energies lay within the wide scatter of measurements for three crystals and 35% under the one measurement for a fourth, the gaps of 11 monolayers were on average a fifth narrower than tunnelling spectra give on a substrate (which itself narrows them), and the ionisation energies of three dichalcogenides were within 0.15 eV of the usual values on a substrate, so that with the narrow gaps their affinities came out 0.4 to 0.6 eV too large, while wide-gap BN's ionisation energy was 1.5 eV too small. Those tests were all without HSE06."}, "notes": ["The layer's values leave out spin–orbit coupling.", "The free layer keeps the order of spins that it has within the crystal, and no other was tried.", "The shortest contact between the crystal's layers is Cl–Cl.", "The layer was relaxed with about 14 Å of vacuum between its images, keeping its symmetry, and wasn't tested for distortions or unstable vibrations. Its cell is converged to about 0.3% by its stress, with any steps made between relaxations in fixed cells.", "The space group and the ground state are the bulk crystal's, as are the sizes of the errors in the later notes, though their warnings about the method hold for the layer too.", "The remaining notes are on the crystal's structure and ground state.", "The gap of a halide in r²SCAN+rVV10 is typically 25 to 35% too narrow, by our tests.", "r²SCAN+rVV10 can choose the wrong magnetic order, or give one to a crystal that really has none."], "caution": "Some of these results are doubtful; see the notes after them.", "structure": {"free_layer": {"layer_group_in_its_standard_setting": "p312", "cell": {"a": 6.667, "b": 6.667, "gamma": 120.0}, "columns": ["element", "x", "y", "height_Å", "moment_within_its_sphere_μB"], "atoms": [["Gd", 0.0, 0.0, 0.0, 6.95], ["Sc", 0.3333, 0.6667, 0.0, 0.0], ["Cl", 0.0367, 0.683, -1.445, -0.01], ["Cl", 0.317, 0.3538, -1.445, -0.01], ["Cl", 0.6462, 0.9633, -1.445, -0.01], ["Cl", 0.0367, 0.3538, 1.445, -0.01], ["Cl", 0.317, 0.9633, 1.445, -0.01], ["Cl", 0.6462, 0.683, 1.445, -0.01]], "relaxed_in": "r²SCAN+rVV10"}, "bulk_crystal": {"cell": {"a": 6.66, "b": 11.52, "c": 6.281, "beta": 110.69}, "sites": [["Gd", "2a", 0, 0, 0], ["Sc", "2a", 0, 0.6677, 0], ["Cl", "4c", 0.2221, 0.8237, 0.2487], ["Cl", "4c", 0.2282, 0.6622, 0.7606], ["Cl", "4c", 0.2432, 0.5167, 0.2441]], "relaxed_in": "r²SCAN+rVV10", "starting_structure": "a calculated one from the Open Quantum Materials Database"}}, "values": {"exfoliation_energy_meV_per_Å2": 10.0, "exfoliation_energy_meV_per_atom": 48, "layer_band_gap_eV": 4.33, "layer_gap_is_direct": null, "layer_least_direct_gap_within_one_spin_eV": 4.41, "layer_least_direct_gap_at": "M", "layer_band_gap_hse06_eV": 5.68, "layer_ionisation_energy_eV": 8.56, "layer_electron_affinity_eV": 4.24, "layer_magnetic_order": "ferromagnetic", "layer_net_moment_μB_per_formula_unit": 7.0, "layer_thickness_between_outermost_nuclei_Å": 2.89, "layer_strain_when_freed_percent": {"least": 0.1, "greatest": 0.2}, "layer_spacing_in_the_crystal_Å": 5.88, "shortest_contact_between_layers_Å": 3.59}, "ground_state": {"method": "r²SCAN+rVV10", "program": "dft", "energy_above_hull_meV_per_atom": 37, "magnetic_order": "ferromagnetic", "kind_of_order_is_decided_in_this_method": false}, "notes_on_the_results": {"notes": ["The layer's gap comes out indirect, with its valence top at Γ and its conduction bottom at M, but by under 0.1 eV, too little for the method to settle.", "In HSE06, by the DFT code, at the same positions and without spin–orbit coupling, the layer's gap is 5.68 eV. The crystal's gap in HSE06 is 5.21 eV.", "The remaining notes are on the crystal's structure and ground state.", "The magnetic order is undecided, since the lowest states are too close to rank with confidence.", "The gap depends on the order: in r²SCAN+rVV10 and on the same k-points, another state, with opposed spins and no net moment, has a gap that is 0.07 eV wider."]}, "run_times": {"this_property": ["r²SCAN+rVV10 single point, 6 runs (8 atoms, spin-polarised): from 15 s to 24 s (both of those: 80 k-points) on 4 vCPUs (Intel Xeon), summing to 2.0 min.", "r²SCAN+rVV10 single point, 4 runs (8 atoms, 80 k-points, spin-polarised): 7 to 16 s each on 16 vCPUs, summing to 48 s.", "r²SCAN+rVV10 relaxation in a fixed cell, 4 runs (8 atoms, 16 k-points, spin-polarised, cell with vacuum, 4 steps): 7 to 12 s each on 16 vCPUs, summing to 35 s.", "r²SCAN+rVV10 single point with band energies, 2 runs (8 atoms, 16 k-points, spin-polarised, cell with vacuum): 10 s (bands at 13 k-points) and 12 s (bands at 18 k-points) on 16 vCPUs (Intel Xeon).", "HSE06 single point with band energies, 2 runs (8 atoms, spin-polarised): 12 s (3×3×3 k-mesh, bands at 5 k-points) and 41 s (12 k-points, bands at 2 k-points, cell with vacuum) on 16 vCPUs.", "Together these used 50 vCPU-minutes."]}}